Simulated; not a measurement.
{"formula": "RbSc(SO4)2", "space_group": "P-3m1", "property": "Seebeck coefficient against doping and temperature", "of": {"carriers": "electrons"}, "method": {"name": "Boltzmann equation at a constant relaxation time, on HSE06's bands with spin–orbit coupling, as our own script fitted them to its levels and r²SCAN's", "program": "The DFT code and BoltzTraP2 26.3.1", "known_error": "In our only tests with gaps over 1 eV in r²SCAN, on three oxides and TiCoSb, whose gaps reach 2.2 eV, it fell short of all 14 measured coefficients, typically by a third."}, "notes": ["BoltzTraP2 interpolated the bands from 40 k-points that symmetry leaves distinct, and misses further points near the edges by about 3 meV.", "Each mass is that of one parabolic band with as many electrons and the same conductivity or Seebeck coefficient.", "While one sign of carrier conducts, the coefficient depends on how the relaxation time changes with energy, and not on its length. The second set of values has scattering in proportion to the density of states, which in doped crystals missed measurements by more, nearly always falling short, and sometimes had the wrong sign.", "Doping only moves the Fermi level in the static crystal's bands, which is crude at 10²¹ per cm³. Phonon drag and polarons are left out, and whether the crystal can be so doped or so heated isn't calculated.", "The remaining notes are on the crystal's structure and ground state.", "The gap in r²SCAN is typically 20 to 30% too narrow, by our tests."], "caution": "Some of these results are doubtful; see the notes after them.", "values": {"net_doping_per_cm3": [1e+18, 1e+19, 1e+20, 1e+21], "seebeck_coefficient_microvolt_per_K": {"300 K": [-562, -365, -178, -36], "600 K": [-645, -447, -252, -94], "900 K": [-707, -509, -313, -147]}, "seebeck_coefficient_with_scattering_by_density_of_states_microvolt_per_K": {"300 K": [-503, -308, -138, -13], "600 K": [-600, -402, -211, -35], "900 K": [-648, -450, -254, -70]}, "seebeck_coefficient_by_axis_microvolt_per_K": {"a": {"300 K": [-565, -368, -181, -37], "600 K": [-648, -450, -255, -95], "900 K": [-709, -511, -315, -148]}, "c": {"300 K": [-503, -305, -111, 26], "600 K": [-564, -365, -167, 14], "900 K": [-606, -408, -210, -20]}}, "conductivity_over_relaxation_time_1e18_per_ohm_m_s": {"300 K": [0.02, 0.2, 1.9, 14], "600 K": [0.017, 0.17, 1.7, 13], "900 K": [0.014, 0.14, 1.4, 11]}, "conductivity_over_relaxation_time_by_axis_1e18_per_ohm_m_s": {"a": {"300 K": [0.028, 0.28, 2.7, 21], "600 K": [0.025, 0.25, 2.4, 19], "900 K": [0.021, 0.21, 2.1, 17]}, "c": {"300 K": [0.0031, 0.03, 0.23, 0.32], "600 K": [0.0015, 0.015, 0.13, 0.32], "900 K": [0.00084, 0.0083, 0.073, 0.28]}}, "fermi_level_above_the_conduction_band_bottom_eV": {"300 K": [-0.1, -0.04, 0.03, 0.2], "600 K": [-0.27, -0.15, -0.02, 0.18], "900 K": [-0.46, -0.28, -0.09, 0.14]}, "conductivity_mass_in_electron_masses": {"300 K": [1.4, 1.4, 1.5, 2.0], "600 K": [1.6, 1.6, 1.7, 2.2], "900 K": [2.0, 2.0, 2.0, 2.5]}, "seebeck_mass_in_electron_masses": {"300 K": [1.7, 1.7, 1.7, 1.2], "600 K": [1.6, 1.6, 1.6, 1.7], "900 K": [1.7, 1.7, 1.8, 2.0]}, "highest_power_factor_over_relaxation_time_1e10_W_per_m_K2_s": {"300 K": 6.2, "600 K": 13, "900 K": 25}, "doping_at_that_power_factor_per_cm3": {"300 K": 1e+20, "600 K": 3e+20, "900 K": 1e+21}, "seebeck_coefficient_at_that_power_factor_microvolt_per_K": {"300 K": -153, "600 K": -162, "900 K": -147}, "gap_of_these_bands_eV": 6.17}, "structure": {"cell": {"a": 5.261, "c": 7.979}, "sites": [["Rb", "1a", 0, 0, 0], ["Sc", "1b", 0, 0, 0.5], ["S", "2d", "1/3", "2/3", 0.2777], ["O", "2d", "1/3", "2/3", 0.0965], ["O", "6i", 0.1809, 0.8191, 0.343]], "relaxed_in": "r²SCAN", "starting_structure": "a calculated one from the Materials Cloud three-dimensional crystals database, as copied in the data set Massive Atomic Diversity"}, "ground_state": {"method": "r²SCAN", "program": "dft", "energy_above_hull_meV_per_atom": 10, "magnetic_order": "none"}, "notes_on_the_results": {"notes": ["The bands are r²SCAN's, corrected by a fit to HSE06's own levels at 38 k-points. Near the edges the fit misses a point that is left out of it by about 1 meV, on average.", "The bands have a gap of 6.17 eV, against a gap of 4.74 eV in r²SCAN with spin–orbit coupling.", "Within 0.3 eV of their bottom, the conduction bands have minima at Γ (one valley).", "The values without an axis are for grains of all orientations side by side. It can conduct under 5% as well along c as it does at best, so the coefficient there is of little use.", "The highest power factor is sought among the dopings of 10¹⁷ to 10²¹ per cm³ that give the coefficient the carriers' own sign, and leave the Fermi level within 0.5 eV of the gap. At 900 K it is still rising at one of those limits.", "The remaining notes are on the crystal's structure and ground state.", "The crystal lies 10 meV per atom above another structure of this formula, one from OQMD in space group P-3."]}, "run_times": {"this_property": ["r²SCAN+SOC single point with band energies, 3 runs (12 atoms, 75 k-points): from 8 s (bands at 7 k-points) to 14 s (bands at 45 k-points) on 16 vCPUs (AMD EPYC), summing to 34 s.", "Gaussian-process model of a hybrid's correction to the bands, 3 runs: 1 to 2 s each on 4 vCPUs (AMD EPYC), summing to 4 s.", "HSE06+SOC single point with band energies, 2 runs (12 atoms, 36 k-points, light settings): 94 s (bands at 13 k-points) and 1.9 min (bands at 18 k-points) on 16 vCPUs (AMD EPYC).", "BoltzTraP2, band interpolation and Boltzmann transport (12 atoms, 9 bands, 40 irreducible k-points): 5 s on 4 vCPUs (AMD EPYC).", "BoltzTraP2, band interpolation and search for valleys (12 atoms, 9 bands, 40 irreducible k-points): 2 s on 4 vCPUs (AMD EPYC).", "Together these used 66 vCPU-minutes."]}}